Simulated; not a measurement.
{"formula": "SrTeBr6", "space_group": "C2/m", "property": "electric field gradients and quadrupole couplings", "method": {"name": "r²SCAN+rVV10", "program": "dft", "known_error": "In our tests on 74 crystals, 83 quadrupole couplings of various elements lay typically 10% from the measured ones, and within 25% four times in five, though small ones can be far off."}, "notes": ["The gradients are for atoms at rest. Vzz is the tensor's principal value of largest size. A coupling is the size of eQVzz/h, for the isotope's tabulated quadrupole moment Q (Stone, IAEA, INDC(NDS)-0833, 2021). A site's number counts its element's sites in the structure's order.", "Spin–orbit coupling is left out, which can move the gradients at and beside Te. In our tests it moved some heavy elements' by next to nothing, and Bi's in Bi₂Se₃ by over half.", "The remaining notes are on the crystal's structure and ground state.", "The gap of a halide in r²SCAN+rVV10 is typically 25 to 35% too narrow, by our tests.", "With spin–orbit coupling a gap in r²SCAN+rVV10 is usually too narrow, so it needn't be nearer the real one than the gap without."], "structure": {"cell": {"a": 7.239, "b": 11.486, "c": 6.992, "beta": 106.82}, "sites": [["Sr", "2a", 0, 0, 0], ["Te", "2d", 0, 0.5, 0.5], ["Br", "4i", 0.2451, 0, 0.7144], ["Br", "8j", 0.2094, 0.3306, 0.7409]], "relaxed_in": "r²SCAN+rVV10", "starting_structure": "a calculated one from the Alexandria database"}, "values": {"sites": {"Sr": {"Vzz_1e21_V_per_m2": -4.44, "asymmetry": 0.52, "isotope": "87Sr", "quadrupole_coupling_size_MHz": 32.8, "highest_NQR_line_MHz": 5.34}, "Te": {"Vzz_1e21_V_per_m2": 6.87, "asymmetry": 0.01}, "Br1": {"Vzz_1e21_V_per_m2": 43.2, "asymmetry": 0.0, "Vzz_axis": "towards a neighbouring Te", "isotope": "79Br", "quadrupole_coupling_size_MHz": 323, "highest_NQR_line_MHz": 161}, "Br2": {"Vzz_1e21_V_per_m2": 38.0, "asymmetry": 0.28, "Vzz_axis": "towards a neighbouring Te", "isotope": "79Br", "quadrupole_coupling_size_MHz": 284, "highest_NQR_line_MHz": 144}}}, "ground_state": {"method": "r²SCAN+rVV10", "program": "dft", "energy_above_hull_meV_per_atom": 80, "magnetic_order": "none"}, "notes_on_the_results": {"notes": ["By Löwdin's projections, Br1's p orbital along the axis of Vzz holds 1.54 electrons, and the two across it 1.92 each on average; Br2's p orbital along the axis of Vzz holds 1.54 electrons, and the two across it 1.89 each on average. These counts move charge from anions to cations, so they compare only between sites with like neighbours, and to about 0.03 electron. In our tests such counts followed large changes of a gradient, but not always those of about 10%."]}, "run_times": {"this_property": ["r²SCAN+rVV10 single point with electric field gradients (8 atoms, 150 k-points): 9 s on 4 vCPUs (AMD EPYC).", "r²SCAN+rVV10 single point (8 atoms, 150 k-points): 12 s on 4 vCPUs (AMD EPYC).", "Together these used 84 vCPU-seconds."]}}